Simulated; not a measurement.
{"material": "amorphous SiO₂/largely crystalline HfO₂ with an oxide layer of 75% Ta and 25% Cs", "family": "dipole layers between amorphous silica and largely crystalline hafnia", "design": {"dopant": "Ta", "codopant": "Cs", "share": 25}, "added_cations_1e14_per_cm2": {"Cs": 1.81, "Ta": 5.44}, "method": "Learned potentials made this structure. NEP89 quenched the two films, and PET-MAD relaxed them, and then, with every mass set to 25 u, melted the middle of the stack at 5000 K, held it at 3200 K for 4.5 ps, cooled it to 1400 K in 9 ps and then to 100 K, and relaxed it. r²SCAN at 500 eV (PAW, Γ point, dipole correction) then relaxed it for up to 12 steps, towards 0.12 eV/Å. Atoms tagged 0 stayed where the potentials put them, and those tagged 2 moved as one body. The undoped stacks' and crystalline oxides' values were calculated beforehand in the DFT code, with the same PAW files. A threshold shift is the vacuum step of a blank, which is the same stack with a layer of HfO₂, less this stack's.", "check_against_measurements": "This method missed its check: for six elements, differences between mean shifts were 0.32 V off, where 0.25 was allowed and predicting no change gives 0.44. That supports a large change's direction, and not its size. The other quantities are unchecked. No measured shift was compared for Cs.", "limits": "There is no silicon channel, gate metal or fixed charge, and the layer was put at the interface by hand. The potentials have no explicit long-range electrostatics. PET-MAD's energies favour large dipoles more than r²SCAN's do, so it probably exaggerates differences between layers. The slab's free faces can set its gap. The melt's height is fixed by an assumed volume for each oxide, which the added thickness mostly repeats.", "note": "This is one small glass. Its step scatters from glass to glass by 0.6 to 1.2 V, depending on the layer, so only the mean of many is a prediction. A state's shares are as the DFT code divides it among the atoms, and another division would give other shares.", "zero_of_the_shifts": "The blank only adds HfO₂ to HfO₂, which should shift nothing, yet its vacuum step lies 0.26 ± 0.05 V from that of the stack with no layer, for an unknown cause. So the zero of these shifts is unsure by about that much, and those from the blank were mostly more negative than the measured ones.", "threshold_shift_of_all_cells_V": {"mean": -0.837, "standard_error": 0.093, "cells": 128, "mean_from_the_stack_with_no_layer": -0.572}, "r2SCAN": {"vacuum_step_hafnia_less_silica_eV": -0.517, "slab_gap_eV": 3.805, "highest_filled_state_shares": {"O": 0.95, "Si": 0.0, "Hf": 0.05, "Cs": 0.0, "Ta": 0.0}, "lowest_empty_state_shares": {"O": 0.34, "Si": 0.01, "Hf": 0.04, "Cs": 0.0, "Ta": 0.61}, "threshold_shift_V": -1.076, "largest_force_left_eV_per_angstrom": 0.42, "dopants": {"Cs": {"effective_coordination_number": 7.7, "oxygen_bond_angstrom": 3.145, "share_of_its_oxygens_on_Si": 0.59, "share_of_its_oxygens_on_Hf": 0.18}, "Ta": {"effective_coordination_number": 5.37, "oxygen_bond_angstrom": 1.967, "share_of_its_oxygens_on_Si": 0.24, "share_of_its_oxygens_on_Hf": 0.48}}, "Si_O_Si_bridges": 45, "oxygens_on_one_Si": 6, "O_O_bonds": 0}, "structure_from_the_learned_potentials": {"cell_angstrom": [10.5, 10.5, 30.0], "elements": "O O O Si O O Si O O Si Si Si O O Si Si O Si O Si O Si Si Si O O Si O Si O O O Si Si O O Si O O Si O O Si O O O O O O O O O O Si O Si Si O O Si O O O O O O O O Si O O O O O O O Hf Hf Hf Hf Hf Hf O Hf O Hf O O O O Hf O Hf O O O Hf O O Hf O O O O O O Hf Hf O O O O Hf Hf O O O O O O O O O O Hf O O O O O Hf Hf Hf Hf O Hf O Hf O O O O O Hf Cs Ta O O O Ta O Ta Cs O O O O O O O O Ta O Ta O O O Ta", "tags": "100100001000001110111101111100100010100001000010111100110001100001110101211222212111111212221122221122111111212121212111212221212211222212121221111111111111111111111111", "positions_angstrom": [[1.4, 0.091, 12.792], [1.394, 6.51, 7.537], [8.62, 4.161, 5.28], [0.88, 5.032, 12.322], [8.257, 10.079, 8.82], [5.277, 7.773, 5.752], [3.845, 8.242, 6.32], [9.301, 0.424, 6.718], [4.942, 8.381, 10.233], [4.896, 7.31, 9.03], [1.675, 0.043, 8.906], [8.517, 4.153, 8.408], [9.757, 8.275, 7.451], [2.667, 0.768, 7.868], [8.43, 10.243, 10.469], [7.18, 2.489, 11.136], [5.821, 2.148, 11.989], [6.628, 7.547, 6.606], [4.291, 5.929, 9.701], [2.707, 0.238, 11.921], [4.052, 2.214, 10.021], [7.404, 8.106, 12.309], [4.367, 3.67, 6.323], [4.516, 8.217, 11.784], [9.845, 9.906, 11.266], [0.41, 3.493, 12.504], [9.235, 6.258, 10.536], [10.189, 9.354, 14.033], [2.022, 5.938, 6.155], [6.277, 7.185, 8.172], [7.334, 9.467, 11.389], [3.202, 4.806, 6.188], [3.911, 0.792, 6.858], [8.727, 9.536, 7.369], [6.501, 2.842, 9.665], [3.847, 7.892, 7.924], [10.311, 10.387, 12.8], [3.892, 2.138, 5.9], [4.679, 3.568, 7.912], [0.535, 7.675, 8.258], [0.061, 2.708, 6.449], [8.028, 3.385, 12.189], [7.195, 4.681, 5.95], [7.486, 8.92, 6.538], [1.434, 8.998, 8.502], [0.747, 5.16, 5.438], [7.997, 8.22, 13.782], [3.81, 9.864, 6.077], [10.269, 7.082, 9.58], [8.131, 1.271, 10.79], [5.817, 7.866, 12.66], [3.329, 1.674, 12.381], [7.202, 4.192, 7.488], [10.064, 4.243, 6.099], [7.995, 7.059, 11.216], [3.546, 5.532, 11.102], [5.148, 2.332, 8.84], [7.341, 6.294, 5.889], [0.371, 0.977, 8.704], [4.332, 2.624, 11.56], [2.308, 0.097, 10.375], [2.702, 7.331, 5.565], [9.688, 4.899, 7.551], [8.979, 2.593, 8.524], [5.714, 4.137, 5.472], [1.992, 5.125, 11.118], [4.277, 4.236, 11.794], [8.515, 4.988, 9.791], [9.943, 1.676, 7.573], [3.606, 6.886, 12.014], [5.21, 1.019, 7.854], [10.118, 5.857, 11.794], [9.916, 0.78, 24.72], [1.466, 3.912, 18.848], [9.963, 4.174, 20.873], [1.166, 3.173, 22.704], [2.919, 4.59, 23.185], [1.166, 1.927, 24.292], [8.172, 7.172, 24.295], [1.245, 2.967, 20.634], [6.418, 4.591, 23.185], [8.003, 2.76, 20.698], [2.642, 1.426, 17.559], [8.123, 8.216, 20.598], [2.915, 7.093, 20.669], [9.889, 0.221, 18.723], [6.386, 6.933, 20.765], [8.178, 8.421, 22.713], [6.313, 4.329, 21.021], [1.168, 5.7, 22.905], [9.919, 9.836, 23.198], [1.17, 8.422, 22.712], [2.712, 0.407, 19.398], [9.907, 9.425, 21.016], [9.922, 8.468, 24.675], [2.918, 8.47, 24.668], [8.168, 1.925, 24.29], [2.916, 3.223, 24.66], [3.563, 3.279, 16.261], [6.355, 5.484, 19.373], [9.917, 3.221, 24.665], [4.667, 0.452, 22.901], [5.31, 9.145, 18.718], [10.16, 2.026, 17.51], [6.421, 9.394, 21.142], [3.112, 9.583, 20.927], [2.877, 5.567, 19.354], [4.735, 2.737, 20.654], [4.67, 5.704, 22.897], [9.145, 1.37, 20.197], [6.415, 3.221, 24.656], [2.867, 4.382, 21.011], [2.916, 9.838, 23.194], [4.787, 8.232, 20.525], [2.923, 6.027, 24.714], [4.608, 3.902, 18.918], [8.17, 0.448, 22.906], [9.806, 6.929, 20.694], [2.935, 1.815, 20.929], [0.458, 3.304, 15.184], [2.917, 0.782, 24.716], [7.276, 9.022, 16.298], [1.165, 0.45, 22.907], [4.665, 3.178, 22.702], [6.417, 9.839, 23.194], [9.558, 4.62, 17.113], [6.419, 6.028, 24.713], [4.652, 6.488, 18.884], [8.173, 3.173, 22.704], [8.17, 5.701, 22.901], [9.768, 5.461, 19.197], [1.515, 3.018, 16.944], [4.666, 1.928, 24.286], [4.671, 7.174, 24.292], [9.918, 6.026, 24.718], [9.919, 4.588, 23.19], [8.059, 6.522, 18.932], [1.169, 7.173, 24.296], [4.607, 1.334, 19.11], [6.42, 8.47, 24.665], [1.171, 9.43, 18.981], [4.669, 8.426, 22.709], [6.415, 0.781, 24.714], [1.028, 8.101, 20.506], [4.347, 5.873, 15.1], [4.709, 2.387, 17.427], [9.796, 9.783, 16.765], [9.509, 1.206, 13.242], [5.46, 0.712, 16.765], [6.665, 10.029, 17.761], [8.014, 3.91, 18.985], [9.36, 3.125, 13.615], [6.207, 0.362, 14.102], [0.956, 1.293, 19.644], [8.158, 9.412, 18.954], [8.342, 2.609, 15.273], [1.701, 5.137, 16.561], [1.066, 6.483, 19.029], [7.852, 1.139, 17.841], [6.384, 1.739, 20.914], [6.399, 3.246, 17.028], [8.396, 2.907, 17.12], [9.183, 4.905, 14.24], [9.121, 8.693, 15.454], [3.796, 9.57, 12.297], [9.946, 7.081, 15.85], [1.308, 5.638, 13.781], [0.215, 5.318, 15.42]]}, "structure_after_r2SCAN": {"cell_angstrom": [10.5, 10.5, 30.0], "elements": "O O O Si O O Si O O Si Si Si O O Si Si O Si O Si O Si Si Si O O Si O Si O O O Si Si O O Si O O Si O O Si O O O O O O O O O O Si O Si Si O O Si O O O O O O O O Si O O O O O O O Hf Hf Hf Hf Hf Hf O Hf O Hf O O O O Hf O Hf O O O Hf O O Hf O O O O O O Hf Hf O O O O Hf Hf O O O O O O O O O O Hf O O O O O Hf Hf Hf Hf O Hf O Hf O O O O O Hf Cs Ta O O O Ta O Ta Cs O O O O O O O O Ta O Ta O O O Ta", "tags": "100100001000001110111101111100100010100001000010111100110001100001110101211222212111111212221122221122111111212121212111212221212211222212121221111111111111111111111111", "positions_angstrom": [[1.442, -0.19, 12.81], [1.394, 6.51, 7.537], [8.62, 4.161, 5.28], [0.858, 5.045, 12.207], [8.257, 10.079, 8.82], [5.277, 7.773, 5.752], [3.845, 8.242, 6.32], [9.301, 0.424, 6.718], [4.959, 8.386, 10.221], [4.896, 7.31, 9.03], [1.675, 0.043, 8.906], [8.517, 4.153, 8.408], [9.757, 8.275, 7.451], [2.667, 0.768, 7.868], [8.418, 10.157, 10.466], [7.097, 2.445, 11.117], [5.728, 2.202, 11.986], [6.628, 7.547, 6.606], [4.307, 5.926, 9.685], [2.704, 0.184, 11.924], [4.027, 2.222, 9.999], [7.386, 7.87, 12.265], [4.367, 3.67, 6.323], [4.514, 8.203, 11.768], [9.889, 9.876, 11.156], [0.348, 3.521, 12.221], [9.231, 6.226, 10.511], [9.931, 9.312, 13.929], [2.022, 5.938, 6.155], [6.277, 7.185, 8.172], [7.44, 9.259, 11.399], [3.202, 4.806, 6.188], [3.911, 0.792, 6.858], [8.727, 9.536, 7.369], [6.497, 2.824, 9.636], [3.847, 7.892, 7.924], [10.331, 10.286, 12.709], [3.892, 2.138, 5.9], [4.679, 3.568, 7.912], [0.535, 7.675, 8.258], [0.061, 2.708, 6.449], [8.0, 3.357, 12.07], [7.195, 4.681, 5.95], [7.486, 8.92, 6.538], [1.434, 8.998, 8.502], [0.747, 5.16, 5.438], [8.011, 7.782, 13.707], [3.81, 9.864, 6.077], [10.238, 7.071, 9.548], [7.917, 1.115, 10.846], [5.794, 7.774, 12.635], [3.214, 1.67, 12.354], [7.202, 4.192, 7.488], [10.064, 4.243, 6.099], [7.868, 6.863, 11.105], [3.49, 5.557, 11.053], [5.148, 2.332, 8.84], [7.341, 6.294, 5.889], [0.371, 0.977, 8.704], [4.232, 2.63, 11.552], [2.3, 0.075, 10.376], [2.702, 7.331, 5.565], [9.688, 4.899, 7.551], [8.979, 2.593, 8.524], [5.714, 4.137, 5.472], [1.931, 5.204, 10.967], [4.147, 4.243, 11.782], [8.588, 4.909, 9.806], [9.943, 1.676, 7.573], [3.54, 6.917, 11.958], [5.21, 1.019, 7.854], [10.126, 5.99, 11.804], [9.796, 0.187, 24.215], [1.272, 3.357, 18.465], [9.879, 3.731, 20.494], [1.047, 2.58, 22.199], [2.799, 3.997, 22.68], [1.046, 1.335, 23.787], [8.052, 6.579, 23.79], [0.985, 2.236, 20.133], [6.298, 3.998, 22.68], [7.929, 2.147, 20.194], [2.786, 1.016, 17.032], [7.93, 7.629, 20.1], [2.845, 6.483, 20.22], [9.88, -0.397, 18.626], [6.237, 6.341, 20.316], [8.058, 7.829, 22.208], [6.218, 3.7, 20.494], [1.048, 5.108, 22.4], [9.799, 9.244, 22.693], [1.05, 7.829, 22.207], [2.775, -0.193, 18.8], [9.829, 8.982, 20.435], [9.802, 7.876, 24.17], [2.798, 7.878, 24.163], [8.048, 1.332, 23.785], [2.796, 2.63, 24.155], [3.539, 2.922, 15.742], [6.261, 4.937, 18.885], [9.797, 2.628, 24.16], [4.547, -0.141, 22.396], [4.992, 8.732, 18.25], [10.047, 1.734, 17.004], [6.256, 8.812, 20.641], [2.978, 8.996, 20.435], [2.75, 4.938, 18.898], [4.635, 2.129, 20.188], [4.55, 5.112, 22.392], [9.607, 1.137, 20.092], [6.295, 2.629, 24.151], [2.743, 3.768, 20.551], [2.796, 9.246, 22.689], [4.628, 7.635, 20.037], [2.803, 5.435, 24.208], [4.347, 3.336, 18.503], [8.05, -0.144, 22.401], [9.692, 6.492, 20.297], [2.835, 1.185, 20.313], [0.458, 3.106, 14.868], [2.797, 0.189, 24.211], [7.224, 8.885, 16.14], [1.046, -0.143, 22.402], [4.545, 2.586, 22.197], [6.297, 9.247, 22.689], [9.503, 4.341, 16.804], [6.299, 5.436, 24.208], [4.55, 5.914, 18.399], [8.054, 2.58, 22.199], [8.05, 5.109, 22.396], [9.673, 5.006, 18.896], [1.486, 2.563, 16.564], [4.546, 1.335, 23.781], [4.551, 6.582, 23.787], [9.798, 5.434, 24.213], [9.799, 3.995, 22.685], [7.922, 6.085, 18.521], [1.05, 6.58, 23.791], [4.747, 0.765, 18.582], [6.3, 7.878, 24.16], [1.154, 8.833, 18.536], [4.549, 7.834, 22.204], [6.295, 0.189, 24.209], [1.024, 7.53, 20.049], [4.428, 5.661, 14.968], [4.664, 2.059, 16.932], [9.744, 9.497, 16.661], [9.657, 1.194, 13.02], [5.552, 0.457, 16.259], [6.432, 9.836, 17.613], [8.028, 3.52, 18.654], [9.384, 3.066, 13.434], [6.536, 0.241, 13.813], [1.039, 0.746, 18.776], [7.944, 9.028, 18.637], [8.246, 2.45, 14.963], [1.76, 4.729, 16.426], [0.966, 5.958, 18.662], [7.727, 0.956, 17.9], [6.343, 1.133, 20.503], [6.314, 3.085, 16.756], [8.389, 2.607, 16.827], [9.239, 4.826, 14.116], [9.03, 8.432, 15.348], [3.881, 9.599, 12.266], [10.026, 6.891, 15.748], [1.364, 5.508, 13.688], [0.258, 5.131, 15.311]]}, "run_times": ["melt and quench of 2 cells with the learned potential PET-MAD, 64 runs (168 atoms): 2,110 to 6,771 s each on 4 vCPUs (AMD EPYC, Intel Xeon).", "r²SCAN relaxation, 128 runs (168 atoms): 144 to 1,174 s each on 16 vCPUs (AMD EPYC, Intel Xeon).", "HSE06 single point, 4 runs (168 atoms): 467 to 1,101 s each on 16 vCPUs (AMD EPYC)."]}